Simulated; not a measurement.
{"formula": "Na2S2", "space_group": "P6_3/mmc", "property": "relaxed structure and ground state", "method": {"name": "r²SCAN+D3", "program": "dft", "in_general": "The crystal is relaxed with density functional theory in a plane-wave PAW code, using r²SCAN+D3, with spin. That is r²SCAN, a meta-GGA functional, with the D3(BJ) correction for dispersion forces. DFT starts from a learned potential's guess (PET-MAD or PET-OMat) where that lies near the starting structure, and from the starting structure too where the guess goes far. A few collinear magnetic orders are tried wherever a moment survives, and the relaxation keeps the starting symmetry unless such an order lowers it. All this is at 0 K, for perfectly ordered crystals, without zero-point energy, spin–orbit coupling or a Hubbard U. D3 adds an attraction between pairs of atoms, whose strength goes by their elements and their numbers of neighbours. It is used with Becke–Johnson damping and without its three-body term. D4 has one, but its pair terms differ too, since they depend on charges and have other fitted numbers. In the binding between layers, chains or molecules, that difference outweighed the triples in about half of 38 crystals that we compared. For some elements the pairs' strength can change abruptly with the number of neighbours, which put steps of up to 75 meV per atom in the energies of their measured crystals as we scaled the cells. Such steps turned up with Cr, Mn, Fe, Co, Ni, Ge, Mo, Tc, Ru, Pd, In, Sn, W, Re, Tl and Pb, though seldom with some of them.", "caveats": ["This is β-Na₂S₂, one of its two hexagonal forms."]}, "notes": ["Its formula, as written here, counts as 2 formula units."], "values": {"volume_Å3_per_atom": 21.27, "density_g_per_cm3": 2.15, "formation_energy_eV_per_atom": -1.039, "band_gap_eV": 1.63, "least_direct_gap_eV": 1.63, "magnetic_order": "none"}, "structure": {"cell": {"a": 4.415, "c": 10.077}, "sites": [["Na", "2a", 0, 0, 0], ["Na", "2c", "1/3", "2/3", 0.25], ["S", "4f", "1/3", "2/3", 0.643]], "relaxed_in": "r²SCAN+D3", "starting_structure": "a calculated one from the Materials Project", "before_relaxation": {"space_group": "P6_3/mmc", "cell": {"a": 4.452, "c": 10.176}, "sites": [["Na", "2a", 0, 0, 0], ["Na", "2c", "1/3", "2/3", 0.25], ["S", "4f", "1/3", "2/3", 0.6442]]}}, "notes_on_the_results": {"notes": ["Relaxed Na₂S₂ (its formula unit is taken as NaS): space group P6_3/mmc, 8 atoms in the primitive cell, 21.27 Å³ per atom, 2.15 g/cm³", "Neighbours: Na1 has 6 S at 2.93 Å [NaS₆ octahedron, angles 82 to 98°]. Na2 has 6 S at 2.77 Å. S has 1 S at 2.16 Å and 6 Na (3 at 2.77 and 3 at 2.93 Å). The shortest Na–Na distance is 3.58 Å.", "Formation energy: −1.039 eV per atom, from bcc Na (space group Im-3m) and orthorhombic S₈ (space group Fddd).", "Magnetism: no moments survive from a start with parallel spins.", "Band gap (r²SCAN+D3): 1.63 eV, direct, at Γ."]}, "run_times": {"this_calculation": ["r²SCAN+D3 single point, 2 runs (8 atoms): 4 s (324 k-points) and 13 s (75 k-points, spin-polarised) on 4 vCPUs.", "r²SCAN+D3 relaxation (8 atoms, 75 k-points, 5 steps): 3 s on 4 vCPUs (AMD EPYC).", "r²SCAN+D3 single point with band energies, 2 runs (8 atoms, 75 k-points): 2 s (bands at 3 k-points) and 4 s (bands at 48 k-points) on 4 vCPUs (AMD EPYC).", "s-dftd3, D3 dispersion energies at several volumes (8 atoms): 1 s on 4 vCPUs (Intel Xeon).", "Together these used 1.8 vCPU-minutes."]}}